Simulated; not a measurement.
{"formula": "Ba2CoIr3O12", "space_group": "C2/m", "property": "relaxed structure and formation energy", "method": {"name": "r²SCAN+U (U = 2.3 eV on Co)", "program": "our DFT code", "known_error": "On oxides and halides with a U in our tests, it missed measured formation enthalpies by 0.03 eV per atom and volumes by 1% on average. Its competing phases and elements may have used any of our builds. Put on one zero, their energies agreed within 0.13 meV per atom in nine of ten, but about one magnetic run in fifty ended in another state."}, "notes": ["The values with spin–orbit coupling rest on a further run, with no atom moved and the spins started along c. All the others leave it out. In our tests on six compounds, our DFT code and VASP differed by 0.01 eV per atom on average in the coupling's effect on the formation energy.", "The hull is built from a list of measured and predicted phases of these elements, in the same method. Most of those were relaxed by a learned potential and then loosely by DFT, which in a few left the potential's cell as it was.", "The energies of the metals with a U, and of O₂, F₂ and Cl₂, each have a shift that is fitted to measured formation enthalpies.", "The states at the Fermi level are averaged over about 0.1 eV.", "A label such as Ir1 counts that element's sites, in the structure's order.", "The formation energy is relative to bcc Ba, Co's fitted energy, fcc Ir and O₂'s fitted energy.", "Our list of phases has no other structure of this formula, so none was compared.", "The magnetic orders were compared without spin–orbit coupling, which is strong on Ir, and can change which is lowest.", "r²SCAN+U can choose the wrong magnetic order, or give one to a crystal that really has none.", "With a U, an order of the d orbitals can distort a crystal far more than it really does."], "caution": "Some of these results are doubtful; see the notes after them.", "values": {"formation_energy_eV_per_atom": -1.446, "energy_above_hull_meV_per_atom": 70, "band_gap_eV": 0.0, "states_at_fermi_level_per_eV_per_atom": 0.45, "unenhanced_sommerfeld_coefficient_mJ_per_K2_per_mol_of_atoms": 1.05, "density_g_per_cm3": 7.6, "volume_Å3_per_atom": 13.37, "magnetic_order": "ferrimagnetic", "kind_of_order_is_decided_in_this_method": false, "net_moment_μB_per_formula_unit": 0.98, "formation_energy_with_spin_orbit_eV_per_atom": -1.466, "band_gap_with_spin_orbit_eV": 0.0, "states_at_fermi_level_with_spin_orbit_per_eV_per_atom": 0.4, "dimensions_of_bonding": 3, "is_polar": false, "nearest_neighbours_Å": {"Co–O": 1.85, "Ir–O": 1.88, "Ba–O": 2.83}, "neighbours": {"Ba": "9 O at 2.83 to 3.09 Å [6 more O at 3.57 to 3.63 Å]", "Co": "6 O at 1.85 Å [CoO₆ octahedron, angles 84 to 96°]", "Ir1 and Ir2": "6 O at 1.88 to 1.96 Å [IrO₆ octahedron, angles 82 to 98°]", "O1 and O3": "1 Co at 1.85 Å, 1 Ir at 1.88 to 1.89 Å (Co–O–Ir 135 to 136°) and 1 Ba at 2.83 to 2.84 Å", "O2 and O4": "2 Ir at 1.95 to 1.96 Å (128 to 130° apart) and 2 Ba at 3.02 to 3.09 Å"}, "shortest_distances_of_other_pairs_Å": {"Co–Ir": 3.45, "Ir–Ir": 3.53, "Ba–Ir": 3.77}, "lowest_mixture_of_other_formulas": [{"formula": "Ba4Ir6O19", "space_group": "I23", "share_of_atoms": 0.806, "formation_energy_eV_per_atom": -1.671, "structure_is_by_analogy": true}, {"formula": "Co3O4", "space_group": "Fd-3m", "share_of_atoms": 0.13, "formation_energy_eV_per_atom": -1.309, "structure_is_from": "the Materials Project"}, {"formula": "O2", "share_of_atoms": 0.065}], "energy_above_that_mixture_meV_per_atom": 70}, "structure": {"cell": {"a": 11.877, "b": 7.053, "c": 6.934, "beta": 124.01}, "sites": [["Ba", "4i", 0.356, 0, 0.6425], ["Co", "2a", 0, 0, 0], ["Ir", "2c", 0, 0, 0.5], ["Ir", "4e", 0.25, 0.25, 0], ["O", "4i", 0.0707, 0, 0.3156], ["O", "4i", 0.3367, 0, 0.0687], ["O", "8j", 0.1237, 0.1918, 0.0752], ["O", "8j", 0.1339, 0.1998, 0.6669]], "relaxed_in": "r²SCAN+U (U = 2.3 eV on Co)", "before_relaxation": {"source": "a calculated one from the Alexandria database", "space_group": "R-3m", "cell": {"a": 7.171, "c": 16.716}, "sites": [["Ba", "6c", 0, 0, 0.3684], ["Co", "3a", 0, 0, 0], ["Ir", "9d", 0.5, 0, 0.5], ["O", "18h", 0.1331, 0.8669, 0.945], ["O", "18h", 0.1367, 0.8633, 0.1945]]}}, "notes_on_the_results": {"notes": ["DFT reaches this structure both by itself and after a learned potential has taken the relaxation's first steps. No distortion of lower symmetry was looked for, except any that an order of spins or orbitals brings, so the crystal may be unstable against one.", "The crystal's structure is within 0.1 Å of space group R-3m.", "The crystal's relaxation began in space group R-3m with 18 atoms in the primitive cell, and didn't keep that symmetry.", "Through its 9 O, Ba shares faces with 3 Ir, edges with 3 Ba, and corners with 3 Co and 6 Ir. Through its 6 O, Co shares corners with 6 Ba and 6 Ir. Through its 6 O, each Ir shares faces with 2 Ba, and corners with 4 Ba, 2 Co and 4 Ir (Ir–O–Ir 128 to 130°).", "The magnetic order is undecided, since the lowest states are too close to rank with confidence.", "Occupations of the d shells' natural orbitals, out of 1 for each spin, with U = 2.3 eV on Co: Co, majority 0.99 × 2, 0.98, 0.61, 0.55 and minority 0.99, 0.96, 0.40, 0.39, 0.21.", "The electrons with a U may settle in several states, and this is the lowest that a search found in this cell. The orbitals with a U have less symmetry than the starting structure, and the atoms were free to follow.", "The crystal comes out as a metal with its U, which suits insulators: a U favours moments, and an order of charges or orbitals that would open a gap can be missed."]}, "run_times": {"relaxation_and_ground_state": ["The learned potential PET-OMat, first guess at the structure, which DFT may not use (18 atoms): 8 s on 4 vCPUs (AMD EPYC).", "Our DFT code, r²SCAN+U single point, 47 runs (18 atoms): from 11 s (5×5×5 k-mesh, light settings) to 78 s (48 k-points, spin-polarised) on 4 vCPUs (AMD EPYC), summing to 26 min.", "Our DFT code, r²SCAN+U single point, 45 runs (spin-polarised): from 12 s (18 atoms, 128 k-points, light settings) to 97 s (36 atoms, 192 k-points) on 16 vCPUs (AMD EPYC), summing to 24 min.", "Our DFT code, r²SCAN+U search for the lowest filling of the orbitals, 6 runs (18 atoms, spin-polarised, light settings): from 2.2 min to 3.3 min (both of those: 12 k-points) on 4 vCPUs (AMD EPYC), summing to 16 min.", "Our DFT code, r²SCAN+U relaxation, 15 runs: from 17 s (18 atoms, 4×4×4 k-mesh, spin-polarised, 5 steps) to 5.8 min (36 atoms, 90 k-points, spin-polarised, 11 steps) on 16 vCPUs (AMD EPYC), summing to 27 min.", "Our DFT code, r²SCAN+U single point (18 atoms, 50 k-points, spin-polarised): 64 s on 4 vCPUs (AMD EPYC).", "Our DFT code, r²SCAN+U single point (36 atoms, 64 k-points, spin-polarised, light settings): 23 s on 16 vCPUs (AMD EPYC).", "Our DFT code, r²SCAN+U single point with band energies (18 atoms, 384 k-points, bands at 290 k-points, spin-polarised): 79 s on 16 vCPUs (AMD EPYC).", "Our DFT code, r²SCAN+U single point with density of states (18 atoms, 75 k-points, 600-point k-mesh for the density of states, spin-polarised): 20 s on 16 vCPUs (AMD EPYC).", "Our DFT code, r²SCAN+U+SOC single point with density of states (18 atoms, 75 k-points, 600-point k-mesh for the density of states): 1.9 min on 16 vCPUs (AMD EPYC).", "Together these used 17 vCPU-hours."]}}